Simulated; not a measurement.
{"formula": "NdNiAl4", "space_group": "Cmcm", "property": "plasma frequency and Fermi velocity", "method": {"name": "r²SCAN", "program": "Our DFT code and BoltzTraP2 26.3.1", "known_error": "In our tests on 28 metals, its plasma frequencies missed the measured ones by 13% in the median and were mostly too high, most of all in the magnets Fe and FeSn, at 1.7 and 2.6 times the measured."}, "notes": ["BoltzTraP2 interpolated the bands from 1122 irreducible k-points. The sums over the Fermi surface are at 300 K, without spin–orbit coupling. The plasma frequency is Drude's, unscreened. All electrons are taken to have one mean free path λ, which isn't calculated. Correlations that make electrons heavier are left out.", "The remaining notes are on the crystal's structure and ground state.", "Nd is calculated as trivalent, with its 4f electrons held in the core, so their moment and levels are left out. Its PAW file is pslibrary's, regenerated with an added f projector that was set by agreement with VASP."], "caution": "The crystal's structure or ground state is in some doubt; see the notes after the results.", "values": {"plasma_frequency_eV": 4.18, "rms_fermi_velocity_1e5_m_per_s": 5.89, "resistivity_times_mean_free_path_1e-16_ohm_m2": 18.1, "lowest_plasma_frequency_eV": 3.17, "highest_plasma_frequency_eV": 4.92, "resistivity_times_mean_free_path_along_best_axis_1e-16_ohm_m2": 13.0, "resistivity_times_mean_free_path_along_worst_axis_1e-16_ohm_m2": 30.0}, "structure": {"cell": {"a": 4.101, "b": 15.723, "c": 6.607}, "sites": [["Nd", "4c", 0, 0.3859, 0.25], ["Ni", "4c", 0, 0.7255, 0.25], ["Al", "4a", 0, 0, 0], ["Al", "4c", 0, 0.5799, 0.25], ["Al", "8f", 0, 0.192, 0.0539]], "relaxed_in": "r²SCAN", "starting_structure": "a calculated one from the Materials Project"}, "ground_state": {"method": "r²SCAN", "program": "our DFT code", "energy_above_hull_meV_per_atom": 5, "magnetic_order_without_4f_moments": "none"}, "notes_on_the_results": {"notes": ["The plasma frequency is 4.92 eV along a, 4.26 along c and 3.17 along b, with a root mean square of 4.18. On their own k-mesh, these sums have 0.34 states per eV and atom at the Fermi level.", "The resistivity times λ is 13.0 × 10⁻¹⁶ Ω m² along a, 18.1 along c and 30.0 along b, with a harmonic mean of 18.1.", "The remaining notes are on the crystal's structure and ground state.", "Learned potentials relaxed some other structures of this formula and put them higher, and DFT didn't calculate them, so one may still be lower."]}, "run_times": {"this_property": ["Our DFT code, r²SCAN single point with band energies, 7 runs (12 atoms, 240 k-points): from 8 s (bands at 80 k-points) to 21 s (bands at 1,122 k-points) on 16 vCPUs (AMD EPYC), summing to 98 s.", "BoltzTraP2, band interpolation and Boltzmann transport, 4 runs (12 atoms): from 6 s (6 bands, 80 irreducible k-points) to 12 s (7 bands, 1,122 irreducible k-points) on 4 vCPUs (AMD EPYC), summing to 31 s.", "Together these used 28 vCPU-minutes."]}}